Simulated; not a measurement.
{"series": "β-Hydride elimination from OMe in MMe3(OMe), in the gas", "what_changes": "the central atom, M", "about": "These values are gathered from the members' own records, and the series may have further members that aren't given here. A pair of members is compared in the methods that have both. The methods disagree on it if two put it in opposite orders, each by more than any stated margin, and it's otherwise too close to tell if one is within that margin. Signs are counted likewise. A percentage is null where the mean size is within the margin. Agreement between methods doesn't show that they're right.", "quantities": [{"quantity": "the reaction's enthalpy at 298 K, in kJ/mol", "methods_and_checks": ["Single points, in Gaussian bases, on PBE0-D3(BJ) structures, with shared vibrational and spin–orbit terms. CCSD(T) is in a triple-zeta basis, with MP2's correction to quadruple zeta. A member may never have been made. The check that follows covers only the members that are marked as within it. On 16 measured enthalpies of reductive elimination (of H2, CH4, SiH4 or a halogen, mostly from groups 13 and 14), ωB97M-V is off by a mean of 11 kJ/mol (3.7%), and passes the marks that were set beforehand."], "members": [{"member": "SiMe3(OMe)", "ωB97M-V": 191.9, "PBE0-D3(BJ)": 195.4, "r²SCAN-D4": 196.1, "ωB97M(2)": 188.4, "CCSD(T)": 188.8}, {"member": "GeMe3(OMe)", "ωB97M-V": 127.8, "PBE0-D3(BJ)": 134.0, "r²SCAN-D4": 133.7, "ωB97M(2)": 127.5, "CCSD(T)": 125.9}, {"member": "SnMe3(OMe)", "ωB97M-V": 116.0, "PBE0-D3(BJ)": 123.1, "r²SCAN-D4": 124.9, "ωB97M(2)": 116.4, "CCSD(T)": 115.3}], "agreement": {"margin": 4.0, "all methods": {"on_each_member's_sign": {"agree": 3, "disagree": 0}, "on_each_pair's_order": {"agree": 3, "disagree": 0}}, "PBE0-D3(BJ) against ωB97M-V": {"on_each_member's_sign": {"agree": 3, "disagree": 0}, "on_each_pair's_order": {"agree": 3, "disagree": 0}, "mean_difference": 5.6, "mean_absolute_difference_as_percent_of_the_mean_size": 3.9, "mean_absolute_difference_in_changes_between_members_as_percent_of_their_mean_size": 4.7}, "r²SCAN-D4 against ωB97M-V": {"on_each_member's_sign": {"agree": 3, "disagree": 0}, "on_each_pair's_order": {"agree": 3, "disagree": 0}, "mean_difference": 6.33, "mean_absolute_difference_as_percent_of_the_mean_size": 4.4, "mean_absolute_difference_in_changes_between_members_as_percent_of_their_mean_size": 6.2}, "ωB97M(2) against ωB97M-V": {"on_each_member's_sign": {"agree": 3, "disagree": 0}, "on_each_pair's_order": {"agree": 3, "disagree": 0}, "mean_difference": -1.13, "mean_absolute_difference_as_percent_of_the_mean_size": 1.0, "mean_absolute_difference_in_changes_between_members_as_percent_of_their_mean_size": 5.1}, "CCSD(T) against ωB97M-V": {"on_each_member's_sign": {"agree": 3, "disagree": 0}, "on_each_pair's_order": {"agree": 3, "disagree": 0}, "mean_difference": -1.9, "mean_absolute_difference_as_percent_of_the_mean_size": 1.3, "mean_absolute_difference_in_changes_between_members_as_percent_of_their_mean_size": 3.2}}}, {"quantity": "the saddle point's enthalpy over the separate reactants at 298 K, in kJ/mol", "methods_and_checks": ["Single points, in Gaussian bases, on PBE0-D3(BJ) structures, with shared vibrational and spin–orbit terms. CCSD(T) is in a triple-zeta basis, with MP2's correction to quadruple zeta. A member may never have been made. The check that follows covers only the members that are marked as within it. A check on 9 measured activation energies (of β-hydride elimination from alkyls of B, Al and Ga, and of the decay of SiH4, Si2H6 and GeH4) missed its marks, as only 5 gave a saddle in PBE0. With ωB97M-V added for such saddles, 9 of the same cases give one, and ωB97M-V is off by a mean of 10 kJ/mol (6.3%), and most on Si2H6, whose saddle lies under its products. Its changes between like molecules are 83% off, and too few are clear for a verdict."], "members": [{"member": "SiMe3(OMe)", "ωB97M-V": 311.8, "PBE0-D3(BJ)": 300.4, "r²SCAN-D4": 296.1, "ωB97M(2)": 315.6, "CCSD(T)": 319.1}, {"member": "GeMe3(OMe)", "ωB97M-V": 266.3, "PBE0-D3(BJ)": 256.9, "r²SCAN-D4": 251.5, "ωB97M(2)": 272.3, "CCSD(T)": 274.1}, {"member": "SnMe3(OMe)", "ωB97M-V": 214.9, "PBE0-D3(BJ)": 205.3, "r²SCAN-D4": 196.9, "ωB97M(2)": 219.5, "CCSD(T)": 219.4}], "agreement": {"margin": 4.0, "all methods": {"on_each_member's_sign": {"agree": 3, "disagree": 0}, "on_each_pair's_order": {"agree": 3, "disagree": 0}}, "PBE0-D3(BJ) against ωB97M-V": {"on_each_member's_sign": {"agree": 3, "disagree": 0}, "on_each_pair's_order": {"agree": 3, "disagree": 0}, "mean_difference": -10.1, "mean_absolute_difference_as_percent_of_the_mean_size": 3.8, "mean_absolute_difference_in_changes_between_members_as_percent_of_their_mean_size": 2.1}, "r²SCAN-D4 against ωB97M-V": {"on_each_member's_sign": {"agree": 3, "disagree": 0}, "on_each_pair's_order": {"agree": 3, "disagree": 0}, "mean_difference": -16.2, "mean_absolute_difference_as_percent_of_the_mean_size": 6.1, "mean_absolute_difference_in_changes_between_members_as_percent_of_their_mean_size": 3.3}, "ωB97M(2) against ωB97M-V": {"on_each_member's_sign": {"agree": 3, "disagree": 0}, "on_each_pair's_order": {"agree": 3, "disagree": 0}, "mean_difference": 4.8, "mean_absolute_difference_as_percent_of_the_mean_size": 1.8, "mean_absolute_difference_in_changes_between_members_as_percent_of_their_mean_size": 2.3}, "CCSD(T) against ωB97M-V": {"on_each_member's_sign": {"agree": 3, "disagree": 0}, "on_each_pair's_order": {"agree": 3, "disagree": 0}, "mean_difference": 6.53, "mean_absolute_difference_as_percent_of_the_mean_size": 2.5, "mean_absolute_difference_in_changes_between_members_as_percent_of_their_mean_size": 3.4}}}]}